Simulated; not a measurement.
{"formula": "TlTbTe2", "space_group": "R-3m", "property": "band gap", "method": {"name": "HSE06, without phonons or spin–orbit coupling, but for the values that name the coupling", "program": "our DFT code", "known_error": "In our tests on six semiconductors with 4f electrons in the core, HSE06's gap was narrower than the measured one, mostly an edge of absorption, by 0.35 eV on average and by up to 0.6."}, "notes": ["Real 4f levels can lie within the gap, and absorb light below it.", "Coordinates of k are in the reciprocal axes of the conventional cell.", "The remaining notes are on the crystal's structure and ground state.", "Tb is calculated as trivalent, with its 4f electrons held in the core, so their moment and levels are left out. Its PAW file is pslibrary's, regenerated with an added f projector that was set by agreement with VASP.", "The ground state's values with spin–orbit coupling are our DFT code's without it, plus the changes that VASP finds in r²SCAN, since our DFT code can't add it with our PAW files that hold 4f electrons in the core."], "caution": "The crystal's structure or ground state is in some doubt; see the notes after the results.", "values": {"band_gap_eV": 0.94, "gap_type": "indirect", "valence_top_at": "zone-boundary point k = (0, 0, 1.5)", "conduction_bottom_at": "zone-boundary point k = (0, 0.5, 1)", "least_direct_gap_eV": 1.89, "least_direct_gap_at": "zone-boundary point k = (0, 0, 1.5)", "band_gap_with_spin_orbit_eV": 0.82, "least_direct_gap_with_spin_orbit_eV": 1.7}, "structure": {"cell": {"a": 4.416, "c": 24.267}, "sites": [["Tl", "3a", 0, 0, 0], ["Tb", "3b", 0, 0, 0.5], ["Te", "6c", 0, 0, 0.2388]], "relaxed_in": "r²SCAN+rVV10", "starting_structure": "a calculated one from the Materials Project"}, "ground_state": {"method": "r²SCAN+rVV10", "program": "our DFT code", "energy_above_hull_meV_per_atom": 0, "band_gap_eV": 0.72, "band_gap_with_spin_orbit_eV": 0.6, "magnetic_order_without_4f_moments": "none"}, "notes_on_the_results": {"notes": ["The gap with spin–orbit coupling is HSE06's, less the 0.12 eV that the coupling takes from the gap in VASP's r²SCAN on this structure. That is only an estimate, and may be too wide, since VASP's band edges weren't searched for. The least direct gap with it is estimated in the same way. The coupling can't be added in our DFT code, since our PAW files with 4f electrons in the core are only scalar-relativistic.", "The remaining notes are on the crystal's structure and ground state.", "The ground state's band edges weren't searched for again with spin–orbit coupling, so its gap with that may be too wide."]}, "run_times": {"this_property": ["Our DFT code, HSE06 single point with band energies (4 atoms, 108 k-points, bands at 3 k-points): 31 s on 16 vCPUs (AMD EPYC)."]}}